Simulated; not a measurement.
{"formula": "TmCd", "space_group": "Pm-3m", "property": "electron–phonon coupling and superconductivity", "method": {"name": "Harmonic phonons and their coupling to the electrons by linear response in r²SCAN, without spin–orbit coupling, and then the isotropic Eliashberg equations, with an assumed μ* of 0.13, the conventional value (arXiv:cond-mat/9604124), which we take at the phonons' root mean square energy", "program": "our DFT code", "known_error": "In our tests on 39 superconductors it gave 0.3 to 5.5 times the measured transition temperature, and typically 1.3 times, on 20 its λ was typically 1.5 times the value inferred from experiment, and a few metals that hardly superconduct, or don't, got transitions of up to 12 K, but no crystal in those tests has 4f moments."}, "notes": ["The mesh of phonons stands for a supercell 16 Å wide. The electrons' smearing of 0.4 eV, with which the phonons were calculated, can hide a weak charge-density wave. For the sums over the Fermi surface, the phonons and their coupling were interpolated onto a much denser mesh.", "With an eighth of the points on the mesh for the Fermi surface, λ comes out within 1%. The full mesh's density of states is within 3% of the converged one. The phonons' own mesh wasn't refined. At q = (0.5, 0, 0) and q = (0.5, 0.5, 0) in the reciprocal axes of the cell that is given, where a distortion would double the primitive cell, the phonons are merely interpolated, so an instability there could be missed.", "The 4f moments of Tm, which would break the pairs and could remove any transition, are left out.", "A transition temperature of zero means that none was found down to 0.1 K.", "The remaining notes are on the crystal's structure and ground state.", "Tm is calculated as trivalent, with its 4f electrons held in the core, so their moment and levels are left out. Its PAW file is pslibrary's, regenerated with an added f projector that was set by agreement with VASP."], "structure": {"cell": {"a": 3.668}, "sites": [["Tm", "1a", 0, 0, 0], ["Cd", "1b", 0.5, 0.5, 0.5]], "relaxed_in": "r²SCAN", "starting_structure": "a measured one from the Crystallography Open Database"}, "values": {"electron_phonon_coupling_lambda": 0.34, "lambda_by_the_element_that_moves": {"Tm": 0.17, "Cd": 0.17}, "three_lowest_branches_share_of_lambda_percent": 50, "most_strongly_coupled_share_of_the_zone_that_gives_half_of_lambda_percent": 38, "superconducting_temperature_without_4f_moments_K": 0.0, "superconducting_temperature_at_other_mu_star_without_4f_moments_K": {"0.10": 0.13, "0.16": 0}, "superconducting_temperature_anisotropic_without_4f_moments_K": 0.0, "sommerfeld_coefficient_with_phonon_enhancement_mJ_per_K2_per_mol_of_formula_units": 4.1, "states_of_both_spins_at_fermi_level_per_eV_per_atom": 0.66, "plasma_energy_eV": 4.8, "root_mean_square_fermi_speed_1e6_m_per_s": 0.58, "coupling_weighted_logarithmic_mean_phonon_energy_meV": 9.6, "coupling_weighted_root_mean_square_phonon_energy_meV": 11, "lambda_times_mean_square_phonon_energy_meV2": 42, "phonon_energy_below_which_half_of_lambda_lies_meV": 11, "highest_phonon_energy_meV": 16}, "ground_state": {"method": "r²SCAN", "program": "our DFT code", "energy_above_hull_meV_per_atom": 0, "magnetic_order_without_4f_moments": "none"}, "run_times": {"this_property": ["Our DFT code, r²SCAN single point (2 atoms, 256 k-points): 3 s on 4 vCPUs (AMD EPYC).", "Our DFT code, r²SCAN relaxation, 2 runs (2 atoms): 5 s (2,048 k-points, 3 steps) and 9 s (4,394 k-points, 2 steps) on 4 vCPUs (AMD EPYC).", "Our DFT code, r²SCAN DFPT electron–phonon coupling with its ground state, Boltzmann resistivity and Eliashberg equations (2 atoms, 1,458 k-points, 54-point q-mesh, 27,648-point fine k- and q-mesh): 2.8 min on 16 vCPUs (AMD EPYC).", "Together these used 46 vCPU-minutes."]}}